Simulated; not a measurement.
{"title": "Selective deposition: binding and first reactions of Hf(NMe₂)₄ [tetrakis(dimethylamido)hafnium] on bare TiC(100)", "notation": "A star marks what is bound to the surface. NMe₂ is dimethylamido.", "series": [{"series": "Selective deposition: Hf(NMe₂)₄ [tetrakis(dimethylamido)hafnium] on each surface", "what_changes": "the surface"}, {"series": "Selective deposition: each precursor on bare TiC(100)", "what_changes": "the precursor"}], "method": {"slab": "The slab was cut from the bulk crystal, with 4 atomic layers. The lowest 2 are held at the bulk's places. For this record DFT relaxed all but the 52 held atoms of the slab's 104 (Ti₅₂C₅₂), in a periodic cell of 11.02 by 11.02 Å at 90° (1.21 nm²) that is 30 Å high.", "dft": "Plane-wave PAW DFT, with a cutoff of 510 eV (around which the plane waves fade out), a 3×3 mesh of k-points centred on Γ, Gaussian smearing of 0.2 eV and a dipole correction. Each gas is one molecule in a box, at the same cutoff. Structures were converged on r²SCAN+rVV10's own forces, to 0.03 eV/Å unless a doubt says otherwise, by our optimiser, in which a learned potential only chooses the next point. Each energy is then a single point with a search for lower electronic states, magnetic ones included. The values in optB88-vdW, rev-vdW-DF2 and RPBE are such single points on r²SCAN+rVV10's structures, and not those methods' own minima or saddles. RPBE has no dispersion term, so can put a state that dispersion binds, as it does a large adsorbed molecule, far too high.", "search_for_poses": "Poses of the whole molecule were proposed by the learned potential PET-MAD-S 1.6.0 and another learned potential, from 240 starts and by brief heating. DFT relaxed 3 of the lowest. The bound state is the lowest that stayed whole, of those and of the reactions' own starts, and a lower one may exist.", "search_for_reactions": "The sorts of reaction were chosen by rule, from the molecule's groups and the face's sites. Each was searched with the potential PET-MAD (PET-MAD-S 1.6, learned from r²SCAN without spin), with D3(BJ) added, from many docked starts at a few sites of each kind and from the lowest poses, by climbing from half-made bonds and by driving them. DFT followed the likeliest paths of the likeliest sorts, going by their tops and by how firmly their products are held. A product is its own path's, and a lower one may lie at another site. A saddle has a negative curvature in DFT, and was followed down on both sides. No barrier was searched for between the gas, the bound state and a path's own start. A lower path, or another reaction altogether, may exist.", "warnings": "The optimiser's points go through the program's interface for dynamics, which can warn of a trajectory's energy whenever the search jumps to an unrelated structure. A real change of electronic state at a given structure shows against its single point, and is then listed as a doubt.", "states": "All of these are r²SCAN+rVV10's, unless a key names another method. An atom's number is its place in the cell, and a bonded neighbour is any atom within about 1.3 times the sum of the covalent radii, which at a saddle can be a mere contact. Energies count from the surface before the step, with any arriving gas far away. An imaginary wavenumber is from DFT's curvature along a direction that the optimiser's model gave, so its size is a lower limit. Where a molecule has no bound empty level, its LUMO is a state of its box. A d band's centre is taken from 10 eV below the Fermi level to 5 eV above. The dipole is the whole cell's, and is positive where its positive end is on top. Lists of vibrations hold the other atoms still, and so can give a smaller imaginary one. Positions are those of the molecule and the atoms that hold it, with the vacuum along +z."}, "known_errors": ["This method's transition states missed our check against measurements: r²SCAN+rVV10 put 18 of 19, mostly of small molecules on silicon and metals, lower against the gas than experiments do, and was off by 0.38 eV on average (76% of their mean size, or 3.7 decades in a rate at 250 °C), and rev-vdW-DF2 by 0.30 eV (59%). A second check judged r²SCAN+rVV10's mean errors by pass marks that we fixed beforehand. Its measurements are mostly of small molecules, and its desorptions mostly of weakly bound ones, near 200 K. The 55 free-energy barriers to desorption from metals were 22% off, mostly too high, which passes, but is no better than guessing one value for all (rev-vdW-DF2 was 30% off, mostly too low, and misses). Without Au and Ag r²SCAN+rVV10's error is 32%, which would miss. The 31 on bare oxides and graphite were 18% off, which passes (rev-vdW-DF2 was 29% off, and misses). The 20 prefactors of desorption were 1.5 decades off, mostly too high, which only just passes, but is no better than guessing one value for all. The 16 free-energy barriers to a first reaction on metals were 26% off, mostly too low, which misses (rev-vdW-DF2 was 26% off, mostly too low, and misses). The 14 free-energy barriers to a layer's decomposition on metals were 51% off, mostly too high, which misses, and is no better than guessing one value for all (rev-vdW-DF2 was 50% off, and misses). The worst was four times too high, in a perfect layer that left its fragments no free site, and 3 more layers gave no value. The 10 chances that a precursor reacts at a collision were 4.2 decades off, too high in 8, which misses, and is no better than guessing one value for all (rev-vdW-DF2 was 4.0 decades off, too high in 8, and misses). About half of those references are our estimates from the dose that saturates a face, whereas the calculation is for its best site. The 12 chances that H₂ or CH₄ reacts at a collision with a metal were 1.6 decades off, too high in 12, which passes (rev-vdW-DF2 was 1.0 decades off, too high in 10, and passes). The 43 full layers' densities were 27% off, which misses. On metals the outcome was right for 42 of 43 molecules that react on heating, and 18 of 27 that leave whole, which misses. Another 5 of its slowest cases hadn't ended. No rate was checked for a precursor of Mo, Ru or Hf, on a native oxide, or for any precursor on a layer.", "In r²SCAN+rVV10, 39 bound states moved by 0.02 eV on average (1% of the binding), and by 0.2 eV at most. The tops of 34 fastest reactions moved by 0.11 eV (11% of the barrier): four were lower by 0.1 to 0.5 eV, and three were higher, the worst by 0.8 and 1.2 eV. Once a slower reaction's top fell by 0.5 eV, which made it the fastest. Both searches share their potentials and their rules for sites, so they can miss the same path.", "Outside the rates, energies are electronic ones, extrapolated to no smearing, with no zero-point, thermal or entropy terms and no spin–orbit coupling. They hold for this slab and coverage, and the slab's size wasn't varied for this case.", "The face is one ideal slab, without steps, defects or impurities other than any that its description names, and it carries one such molecule in each cell.", "These are calculated steps on ideal slabs, and no forecast of whether or where a film grows, even where the methods agree. A rule that we built on such steps called 22 of 50 published cases of selective deposition rightly (44%), where always saying “no selectivity” gets 25."], "binding": {"value": {"quantity": "adsorption energy, which is negative where it binds. With its sign turned it's the barrier to desorption, if none lies in the way of adsorption", "eV": {"r²SCAN+rVV10": -2.66, "optB88-vdW": -2.54, "rev-vdW-DF2": -2.31, "RPBE": 0.76}, "agreement": "The slab's 3 methods with dispersion agree on the sign, and span 0.35 eV, or 13% of r²SCAN+rVV10's value. RPBE, without dispersion, has the opposite sign to r²SCAN+rVV10."}, "relaxed_poses_above_the_lowest_in_r²SCAN+rVV10_eV": "0.00, 0.00, 0.11. These are the relaxations' own energies, before any search for a lower magnetic state.", "held_by": "1 bond between its Hf and the face's C and 3 bonds between its N and the face's Ti", "shortest_distances_Å": {"its Hf to the face's C": 2.42, "its N to the face's Ti": 2.28}, "its_most_stretched_bond": "Hf–N, by 8%", "states": {"the surface alone": {"bonded_neighbours_Å": {"Ti79": "C66 2.08, C92 2.16, C102 2.16, C104 2.16, C101 2.16", "C102": "Ti89 2.16, Ti79 2.16, Ti81 2.16, Ti80 2.16, Ti54 2.20"}, "bader_charges_e": {"Ti79": 1.78, "C102": -1.74}, "work_function_eV": 4.5, "d_band_centres_from_the_fermi_level_eV": {"Ti79": 1.31}, "dipole_e_Å": -0.26}, "the free molecule": {"bonded_neighbours_Å": {"Hf105": "N134 2.03, N107 2.03, N116 2.03, N125 2.04"}, "bader_charges_e": {"Hf105": 2.4}, "homo_lumo_gap_eV": {"r²SCAN+rVV10": 4.44}}, "the bound molecule": {"bonded_neighbours_Å": {"Ti79": "C104 2.11, C66 2.11, C101 2.18, C92 2.18, C102 2.24, N125 2.51", "C102": "Ti89 2.17, Ti80 2.17, Ti81 2.22, Ti79 2.24, Ti54 2.33, Hf105 2.42", "Hf105": "N125 2.08, N116 2.09, N134 2.19, N107 2.20, C102 2.42"}, "bader_charges_e": {"Ti79": 1.78, "C102": -1.9, "Hf105": 2.39, "sum over the atoms from the gas": -0.11}, "work_function_eV": 3.69, "dipole_e_Å": 0.3}}, "vibrations": {"method": "r²SCAN+rVV10, harmonic, with imaginary wavenumbers written as negative", "moving_atoms": "C9H24HfN4", "zero_point_energy_less_the_reactants_eV": 0.15, "wavenumbers_per_cm": [3161, 3125, 3116, 3095, 3091, 3084, 3069, 3043, 3008, 3008, 3003, 3002, 2992, 2980, 2958, 2948, 2944, 2938, 2936, 2918, 2917, 2910, 2906, 2900, 1523, 1511, 1508, 1496, 1491, 1485, 1483, 1480, 1474, 1471, 1467, 1463, 1460, 1457, 1448, 1442, 1441, 1440, 1437, 1431, 1421, 1411, 1406, 1398, 1262, 1247, 1229, 1225, 1148, 1147, 1143, 1139, 1135, 1116, 1114, 1107, 1098, 1090, 1087, 1081, 1073, 1050, 1046, 1042, 969, 935, 920, 914, 585, 560, 533, 511, 508, 498, 483, 456, 444, 405, 399, 373, 352, 346, 337, 310, 297, 280, 273, 263, 260, 251, 235, 228, 219, 214, 212, 192, 186, 179, 158, 148, 142, 124, 105, 99, 94, 79, 74, 55, 51, 32]}, "positions_Å": "Ti54 8.90 10.58 10.33; C66 9.32 8.48 10.33; Ti79 9.33 8.39 12.44; Ti80 11.02 11.03 12.58; Ti81 8.47 12.74 12.38; Ti89 6.76 10.18 12.57; C92 11.46 8.89 12.51; C101 7.19 8.03 12.51; C102 8.89 10.58 12.66; C104 9.75 6.33 12.46; Hf105 8.96 10.04 15.01; C106 6.03 9.33 15.51; N107 6.80 10.39 14.84; C108 6.29 11.64 15.39; H109 6.27 9.29 16.59; H110 4.96 9.51 15.39; H111 6.24 8.35 15.07; H112 5.25 11.83 15.05; H113 6.88 12.50 15.06; H114 6.27 11.61 16.48; C115 9.18 9.23 18.04; N116 8.87 10.28 17.09; C117 8.50 11.46 17.84; H118 8.32 9.01 18.69; H119 9.46 8.30 17.54; H120 10.01 9.51 18.70; H121 8.25 12.30 17.20; H122 9.31 11.78 18.51; H123 7.62 11.27 18.48; C124 8.50 6.93 15.32; N125 9.40 8.02 14.93; C126 10.75 7.61 15.34; H127 7.52 7.05 14.85; H128 8.36 6.89 16.41; H129 8.91 5.97 14.99; H130 11.49 8.36 15.08; H131 10.80 7.40 16.41; H132 11.03 6.68 14.82; C133 10.37 12.53 15.37; N134 10.80 11.23 14.84; C135 12.00 10.86 15.58; H136 9.35 12.79 15.05; H137 10.39 12.52 16.47; H138 11.00 13.35 15.01; H139 12.47 9.97 15.15; H140 12.75 11.66 15.53; H141 11.78 10.66 16.64"}, "reactions": [{"sort": "scission of its Hf–NMe₂ bond", "equation": "Hf(NMe₂)₄ → Hf(NMe₂)₃* + NMe₂*", "reacting_bonds": {"where_the_path's_search_began": "with the molecule's Hf brought to a C atom bonded to five Ti, and its N to a Ti atom bonded to five C and eight Ti", "bonds_to_break": ["Hf105–N116"], "pairs_that_the_search_drew_together": ["Hf105–C101", "N116–Ti88"]}, "outcome": "One saddle was found on the path. The product has a lower form, which a learned potential found and DFT relaxed, and the way to it wasn't calculated. The reaction energy is that form's.", "doubts": ["Some of these results are doubtful; see the notes after them."], "values": [{"quantity": "barrier, from the bound molecule to the highest saddle", "eV": {"r²SCAN+rVV10": 1.18, "optB88-vdW": 1.08, "rev-vdW-DF2": 1.04, "RPBE": 0.98}, "agreement": "The slab's 3 methods with dispersion span 0.14 eV, or 12% of r²SCAN+rVV10's value."}, {"quantity": "energy of the highest saddle, from the reactants apart", "eV": {"r²SCAN+rVV10": -1.48, "optB88-vdW": -1.47, "rev-vdW-DF2": -1.27, "RPBE": 1.74}, "agreement": "The slab's 3 methods with dispersion agree on the sign, and span 0.21 eV, or 14% of r²SCAN+rVV10's value. RPBE, without dispersion, has the opposite sign to r²SCAN+rVV10."}, {"quantity": "reaction energy with all the products on the surface, from the reactants apart", "eV": {"r²SCAN+rVV10": -2.32, "optB88-vdW": -2.15, "rev-vdW-DF2": -2.02, "RPBE": 1.26}, "agreement": "The slab's 3 methods with dispersion agree on the sign, and span 0.30 eV, or 13% of r²SCAN+rVV10's value. RPBE, without dispersion, has the opposite sign to r²SCAN+rVV10."}], "notes": ["In the potential, 2 of the 19 paths that were found reached the product with no saddle."], "states": [{"state": "the path's start", "is": "a minimum", "energy_eV": -2.55, "lengths_Å": {"Hf105–N116": 2.31, "Hf105–C101": 2.3, "N116–Ti88": 2.2}, "bonded_neighbours_Å": {"Ti88": "C96 2.16, C101 2.19, C100 2.19, C97 2.19, C75 2.26, N116 2.20", "C101": "Ti88 2.19, Ti79 2.19, Ti89 2.22, Ti91 2.23, Ti53 2.39, Hf105 2.30", "Hf105": "N134 2.03, N107 2.04, N125 2.30, N116 2.31, C101 2.30, C133 2.87", "N116": "C115 1.47, C117 1.47, Ti88 2.20, Hf105 2.31"}, "bader_charges_e": {"Ti88": 1.85, "C101": -1.95, "Hf105": 2.38, "N116": -1.25, "sum over the atoms from the gas": -0.11}, "work_function_eV": 3.81, "dipole_e_Å": 0.22, "other_bonds_since_the_reactants": "Ti79–N125 formed"}, {"state": "the saddle", "is": "a saddle", "energy_eV": -1.48, "lengths_Å": {"Hf105–N116": 3.39, "Hf105–C101": 2.21, "N116–Ti88": 2.14}, "imaginary_wavenumber_per_cm": 396, "bonded_neighbours_Å": {"Ti88": "N116 2.14, C101 2.16, C75 2.17, C96 2.18, C100 2.19, C97 2.20", "C101": "Ti88 2.16, Ti89 2.23, Ti91 2.24, Ti79 2.24, Ti53 2.41, Hf105 2.21", "Hf105": "N134 2.03, N107 2.04, N125 2.12, C101 2.21, C133 2.78", "N116": "C115 1.45, C117 1.46, Ti88 2.14"}, "bader_charges_e": {"Ti88": 1.83, "C101": -2.0, "Hf105": 2.29, "N116": -1.03, "sum over the atoms from the gas": 0.13}, "work_function_eV": 3.25, "dipole_e_Å": 0.59, "other_bonds_since_the_reactants": "Ti79–N125 formed"}, {"state": "the path's end", "is": "a minimum", "energy_eV": -2.21, "lengths_Å": {"Hf105–N116": 3.91, "Hf105–C101": 2.2, "N116–Ti88": 2.22}, "bonded_neighbours_Å": {"Ti88": "C75 2.12, C101 2.14, C100 2.19, C96 2.20, C97 2.20, N116 2.22", "C101": "Ti88 2.14, Ti89 2.23, Ti91 2.24, Ti79 2.25, Ti53 2.43, Hf105 2.20", "Hf105": "N134 2.03, N107 2.04, N125 2.11, C101 2.20, C133 2.77", "N116": "C115 1.47, C117 1.47, C96 1.50, Ti88 2.22"}, "bader_charges_e": {"Ti88": 1.77, "C101": -2.01, "Hf105": 2.27, "N116": -1.08, "sum over the atoms from the gas": 0.03}, "work_function_eV": 3.06, "dipole_e_Å": 0.71, "other_bonds_since_the_reactants": "Ti79–N125 and C96–N116 formed"}, {"state": "the settled product", "bonded_neighbours_Å": {"Ti88": "C75 2.12, C101 2.16, C96 2.19, C97 2.19, C100 2.19, N116 2.25", "C101": "Ti88 2.16, Ti91 2.22, Ti79 2.25, Ti89 2.26, Ti53 2.41, Hf105 2.17", "Hf105": "N134 2.05, N107 2.06, N125 2.08, C101 2.17, C108 2.81", "N116": "C117 1.47, C115 1.47, C96 1.50, Ti88 2.25"}, "bader_charges_e": {"Ti88": 1.77, "C101": -1.99, "Hf105": 2.26, "N116": -1.07}, "work_function_eV": 2.94, "dipole_e_Å": 0.79}], "vibrations_at_its_top": {"method": "r²SCAN+rVV10, harmonic, with imaginary wavenumbers written as negative", "moving_atoms": "C10H24HfN4Ti", "zero_point_energy_less_the_reactants_eV": 0.08, "wavenumbers_per_cm": [3117, 3104, 3079, 3076, 3067, 3025, 3018, 3003, 3000, 2989, 2981, 2975, 2974, 2971, 2970, 2960, 2943, 2938, 2936, 2931, 2930, 2928, 2911, 2908, 1515, 1514, 1506, 1505, 1491, 1488, 1483, 1481, 1474, 1468, 1465, 1462, 1457, 1455, 1449, 1444, 1442, 1436, 1432, 1424, 1412, 1409, 1406, 1387, 1276, 1264, 1249, 1214, 1170, 1162, 1149, 1147, 1143, 1141, 1124, 1124, 1096, 1092, 1088, 1079, 1074, 1067, 1053, 1020, 965, 937, 931, 927, 598, 559, 535, 529, 523, 518, 514, 512, 503, 429, 413, 375, 356, 344, 332, 325, 311, 309, 307, 302, 296, 295, 275, 262, 254, 248, 242, 240, 224, 213, 203, 185, 178, 171, 167, 150, 141, 123, 111, 108, 99, 89, 85, 79, 69, 50, 38, -394]}, "positions_Å": {"the saddle": "Ti53 7.21 8.05 10.30; C75 5.08 7.63 10.33; Ti79 9.36 8.49 12.52; Ti88 5.06 7.62 12.50; Ti89 6.76 10.21 12.39; Ti91 7.63 5.88 12.38; C96 2.93 7.19 12.58; C97 4.65 9.78 12.47; C100 5.51 5.48 12.47; C101 7.17 8.04 12.71; Hf105 7.35 7.94 14.91; C106 6.47 10.77 15.66; N107 6.52 9.39 16.09; C108 5.98 9.24 17.42; H109 5.44 11.13 15.52; H110 6.97 11.44 16.39; H111 7.00 10.93 14.71; H112 6.61 9.76 18.17; H113 5.91 8.19 17.70; H114 4.98 9.68 17.50; C115 3.74 6.20 15.09; N116 4.05 7.43 14.38; C117 3.42 8.52 15.10; H118 2.65 6.06 15.22; H119 4.17 5.33 14.59; H120 4.19 6.23 16.09; H121 3.73 9.48 14.69; H122 3.72 8.49 16.15; H123 2.32 8.43 15.08; C124 9.84 9.71 15.48; N125 9.42 8.43 14.92; C126 10.36 7.41 15.39; H127 9.82 9.68 16.58; H128 9.20 10.53 15.13; H129 10.87 9.94 15.18; H130 10.48 7.47 16.48; H131 10.03 6.41 15.12; H132 11.35 7.58 14.95; C133 7.88 6.38 17.15; N134 7.20 6.17 15.88; C135 6.75 4.80 15.78; H136 8.24 7.41 17.25; H137 7.21 6.19 18.00; H138 8.76 5.73 17.25; H139 6.21 4.65 14.85; H140 7.59 4.10 15.79; H141 6.08 4.54 16.62", "the settled product": "Ti53 7.21 8.06 10.30; C75 5.08 7.63 10.35; Ti79 9.39 8.48 12.48; Ti88 5.09 7.63 12.47; Ti89 6.76 10.25 12.45; Ti91 7.63 5.89 12.39; C96 2.96 7.19 12.74; C97 4.64 9.78 12.49; C100 5.52 5.48 12.48; C101 7.19 8.05 12.71; Hf105 7.43 8.47 14.83; C106 7.49 11.70 15.43; N107 6.86 10.44 15.06; C108 5.54 10.37 15.66; H109 6.83 12.54 15.18; H110 7.71 11.73 16.51; H111 8.43 11.83 14.89; H112 5.56 10.61 16.73; H113 5.12 9.36 15.55; H114 4.82 11.04 15.16; C115 3.55 6.07 14.91; N116 3.57 7.30 14.11; C117 2.96 8.35 14.94; H118 2.52 5.73 15.09; H119 4.15 5.28 14.44; H120 4.05 6.26 15.86; H121 3.13 9.35 14.52; H122 3.42 8.35 15.93; H123 1.89 8.16 15.06; C124 10.22 9.57 15.46; N125 9.51 8.41 14.93; C126 10.11 7.20 15.48; H127 10.16 9.62 16.56; H128 9.82 10.49 15.04; H129 11.28 9.53 15.18; H130 9.56 6.31 15.18; H131 11.14 7.07 15.10; H132 10.16 7.25 16.58; C133 6.25 7.36 17.47; N134 6.78 7.05 16.16; C135 6.99 5.63 16.00; H136 5.25 6.91 17.64; H137 6.90 6.98 18.27; H138 6.15 8.44 17.62; H139 7.40 5.39 15.01; H140 7.68 5.23 16.75; H141 6.05 5.06 16.08"}, "notes_on_the_results": {"doubts": ["In the saddle the molecule comes within 2.2 Å of its periodic image, so the values are those of a crowded layer."]}}, {"sort": "scission of one of its C–H bonds", "equation": "Hf(NMe₂)₄ → C₈H₂₃HfN₄* + H*, by C–H scission", "reacting_bonds": {"where_the_path's_search_began": "at a C bonded to three H and one N, over one C atom", "bonds_to_break": ["C135–H141"], "pairs_that_the_search_drew_together": ["H141–C92", "C135–C92"]}, "outcome": "One saddle was found on the path.", "values": [{"quantity": "barrier, from the bound molecule to the highest saddle", "eV": {"r²SCAN+rVV10": 1.17, "optB88-vdW": 1.18, "rev-vdW-DF2": 1.09, "RPBE": 1.05}, "agreement": "The slab's 3 methods with dispersion span 0.09 eV, or 8% of r²SCAN+rVV10's value."}, {"quantity": "energy of the highest saddle, from the reactants apart", "eV": {"r²SCAN+rVV10": -1.48, "optB88-vdW": -1.36, "rev-vdW-DF2": -1.22, "RPBE": 1.81}, "agreement": "The slab's 3 methods with dispersion agree on the sign, and span 0.26 eV, or 18% of r²SCAN+rVV10's value. RPBE, without dispersion, has the opposite sign to r²SCAN+rVV10."}, {"quantity": "reaction energy with all the products on the surface, from the reactants apart", "eV": {"r²SCAN+rVV10": -1.94, "optB88-vdW": -1.81, "rev-vdW-DF2": -1.63, "RPBE": 1.44}, "agreement": "The slab's 3 methods with dispersion agree on the sign, and span 0.31 eV, or 16% of r²SCAN+rVV10's value. RPBE, without dispersion, has the opposite sign to r²SCAN+rVV10."}], "notes": ["In the potential, 1 of the 26 paths that were found reached the product with no saddle."], "states": [{"state": "the saddle", "is": "a saddle", "energy_eV": -1.48, "lengths_Å": {"C135–H141": 1.47, "H141–C92": 1.32, "C135–C92": 2.76}, "imaginary_wavenumber_per_cm": 1023, "bonded_neighbours_Å": {"C92": "H141 1.32, Ti80 2.14, Ti79 2.20, Ti58 2.20, Ti84 2.20, Ti83 2.24", "C135": "H139 1.09, H140 1.10, N134 1.37, Ti83 2.67", "H141": "C92 1.32, Ti83 2.05"}, "bader_charges_e": {"C92": -1.6, "C135": 0.3, "H141": 0.1, "sum over the atoms from the gas": 0.07}, "work_function_eV": 3.6, "dipole_e_Å": 0.35, "other_bonds_since_the_reactants": "Ti82–N116, Ti83–C135, Ti83–H141, Ti91–N125 and C104–Hf105 formed"}, {"state": "the path's end", "is": "a minimum", "energy_eV": -1.94, "lengths_Å": {"C135–H141": 2.82, "H141–C92": 1.12, "C135–C92": 3.35}, "bonded_neighbours_Å": {"C92": "H141 1.12, Ti80 2.20, Ti79 2.21, Ti83 2.21, Ti58 2.21, Ti84 2.22", "C135": "H140 1.08, H139 1.09, N134 1.29", "H141": "C92 1.12"}, "bader_charges_e": {"C92": -1.44, "C135": 0.64, "H141": -0.07, "sum over the atoms from the gas": 0.3}, "work_function_eV": 3.09, "dipole_e_Å": 0.69, "other_bonds_since_the_reactants": "Ti82–N116, Ti91–N125 and C104–Hf105 formed"}]}], "rates": {"about": "Rates are by transition-state theory, from each named method's energies on r²SCAN+rVV10's structures, with a value for each temperature. The spread is the range of the methods' logarithms. rev-vdW-DF2 and optB88-vdW are close kin, so their agreement shows little. Gases are ideal, with their translation, rigid rotation, symmetry number and spin. Calculated vibrations are r²SCAN+rVV10's harmonic ones, of the whole molecule and of the surface's light atoms that it engages. A small imaginary one counts as real, and any under 50 cm⁻¹ is raised to that. Every site is taken to cover 0.2 nm², to match the calculated one, to ignore its neighbours and to trap each molecule that strikes it while it's empty. Desorption follows from that by detailed balance. “At once” marks a constant over kT/h, about 10¹³ s⁻¹, where this theory fails and no spread is given. A reaction's rate is how fast an unreacted site is converted for good, if that were its only reaction. A product can fall back until its by-product leaves, or until a further step uses it up, which is assumed to take a second. Only the time that a site spends unreacted is counted, so a rate can exceed that step's. The rate includes the wait for a molecule, so it can't exceed the collisions, and methods that all reach that limit may still differ on the barrier. Tunnelling, other conformers and a weakly bound molecule's free gliding are left out, so the spread isn't the whole error. These are single steps on an ideal face, and not rates of growth.", "celsius": [150, 250, 350, 450], "gas_pressure_Pa": 10, "log10_collisions_with_a_site_per_second": [4.1, 4.1, 4.0, 4.0], "the_whole_molecule": {"vibrations": "calculated", "entropy_of_adsorption_J_per_mol_K_at_250_C_and_1_bar": -304, "desorption": {"log10_prefactor_per_second_at_250_C": 23.7, "arrhenius_activation_energy_eV_at_250_C": {"r²SCAN+rVV10": 2.53, "rev-vdW-DF2": 2.19, "optB88-vdW": 2.42}, "log10_rate_constant_per_second": {"r²SCAN+rVV10": [-6.4, -0.6, 3.3, 6.1], "rev-vdW-DF2": [-2.3, 2.7, 6.0, 8.5], "optB88-vdW": [-5.1, 0.4, 4.2, 6.8], "spread": [4.1, 3.3, 2.7, 2.4]}}, "log10_share_of_sites_taken_if_it_did_not_react": {"r²SCAN+rVV10": [0.0, 0.0, -0.1, -2.0], "rev-vdW-DF2": [0.0, 0.0, -2.0, -4.4], "optB88-vdW": [0.0, 0.0, -0.4, -2.8], "spread": [0.0, 0.0, 1.9, 2.4]}}, "reactions": [{"equation": "Hf(NMe₂)₄ → Hf(NMe₂)₃* + NMe₂*", "note": "By r²SCAN+rVV10 at 150 °C its product mostly falls back, so its rate rests on the assumed further step, and would be higher if that is quicker.", "vibrations": "calculated", "over_its_transition_state_from_the_bound_molecule": {"log10_prefactor_per_second_at_250_C": 13.6, "arrhenius_activation_energy_eV_at_250_C": {"r²SCAN+rVV10": 1.15, "rev-vdW-DF2": 1.02, "optB88-vdW": 1.05}, "log10_rate_constant_per_second": {"r²SCAN+rVV10": [-0.2, 2.5, 4.3, 5.5], "rev-vdW-DF2": [1.4, 3.8, 5.3, 6.5], "optB88-vdW": [1.1, 3.5, 5.1, 6.3], "spread": [1.6, 1.3, 1.0, 1.0]}}, "log10_reverse_rate_constant_per_second": {"r²SCAN+rVV10": [3.8, 5.7, 6.9, 7.8], "rev-vdW-DF2": [4.9, 6.5, 7.6, 8.4], "optB88-vdW": [5.7, 7.1, 8.1, 8.9], "spread": [1.9, 1.4, 1.2, 1.1]}, "log10_rate_of_first_reaching_its_product_per_site_per_second": {"r²SCAN+rVV10": [-0.2, 2.5, 3.8, 3.4], "rev-vdW-DF2": [1.4, 3.6, 3.3, 2.0], "optB88-vdW": [1.1, 3.4, 4.0, 3.3], "spread": [1.6, 1.1, 0.7, 1.4]}, "log10_rate_per_site_per_second_if_it_were_the_only_reaction": {"r²SCAN+rVV10": [-4.0, -3.2, -2.7, -4.3], "rev-vdW-DF2": [-3.4, -2.8, -4.3, -6.4], "optB88-vdW": [-4.6, -3.7, -3.4, -5.4], "spread": [1.2, 0.9, 1.6, 2.1]}}, {"equation": "Hf(NMe₂)₄ → C₈H₂₃HfN₄* + H*, by C–H scission", "note": "By r²SCAN+rVV10 at 150 °C its product mostly falls back, so its rate rests on the assumed further step, and would be higher if that is quicker.", "vibrations": "calculated", "over_its_transition_state_from_the_bound_molecule": {"log10_prefactor_per_second_at_250_C": 14.4, "log10_rate_constant_per_second": {"r²SCAN+rVV10": [2.4, 4.7, 6.2, 7.4], "rev-vdW-DF2": [3.3, 5.4, 6.9, 7.9], "optB88-vdW": [2.3, 4.6, 6.2, 7.3], "spread": [1.0, 0.8, 0.7, 0.6]}}, "log10_rate_per_site_per_second_if_it_were_the_only_reaction": {"r²SCAN+rVV10": [-6.5, -5.0, -4.1, -5.3], "rev-vdW-DF2": [-6.2, -4.8, -5.8, -7.5], "optB88-vdW": [-6.8, -5.3, -4.6, -6.3], "spread": [0.6, 0.5, 1.7, 2.2]}}]}, "run_times": ["placing of the adsorbate's starts, by geometry alone: 10 s on 4 vCPUs (AMD EPYC).", "relaxations with a learned potential, and not DFT, 2 runs (141 atoms): 4 to 57 s each on one shared H100.", "anneals by molecular dynamics, and relaxations with a learned potential, and not DFT, 5 runs (141 atoms): 43 to 75 s each on one shared H100.", "search for poses with the learned potential PET-MAD-S 1.6.0 and D3 (141 atoms): 2,347 s on 16 vCPUs (AMD EPYC).", "r²SCAN+rVV10 relaxation, with the learned potential PET-MAD choosing the steps, 8 runs (104 to 141 atoms): 190 to 647 s each on 16 vCPUs (AMD EPYC, Intel Xeon).", "r²SCAN+rVV10 single point, with a search for lower electronic states, 17 runs (104 to 141 atoms): 733 to 3,325 s each on 16 vCPUs (AMD EPYC, Intel Xeon).", "r²SCAN+rVV10 relaxation of a molecule in the DFT code, with the learned potential PET-MAD choosing the steps (37 atoms): 169 s on 16 vCPUs (AMD EPYC).", "r²SCAN+rVV10 single point of a molecule in the DFT code, with a search for lower electronic states (37 atoms): 47 s on 16 vCPUs (AMD EPYC).", "search for the step's paths with the learned potential PET-MAD and D3(BJ), 2 runs (141 atoms): 2,915 to 6,480 s each on 16 vCPUs (AMD EPYC, Intel Xeon).", "r²SCAN+rVV10 search for saddles and their ends in the DFT code, with the learned potential PET-MAD choosing the steps, 4 runs (141 atoms): 783 to 9,723 s each on 32 vCPUs (AMD EPYC, Intel Xeon).", "rev-vdW-DF2 single point of a molecule in the DFT code, with a search for lower electronic states (37 atoms): 23 s on 16 vCPUs (AMD EPYC).", "optB88-vdW single point of a molecule in the DFT code, with a search for lower electronic states (37 atoms): 24 s on 16 vCPUs (AMD EPYC).", "RPBE single point of a molecule in the DFT code, with a search for lower electronic states (37 atoms): 21 s on 16 vCPUs (AMD EPYC).", "rev-vdW-DF2 single point, with a search for lower electronic states, 3 runs (104 to 141 atoms): 591 to 791 s each on 16 vCPUs (AMD EPYC, Intel Xeon).", "optB88-vdW single point, with a search for lower electronic states, 3 runs (104 to 141 atoms): 313 to 976 s each on 16 vCPUs (AMD EPYC, Intel Xeon).", "RPBE single point, with a search for lower electronic states, 3 runs (104 to 141 atoms): 440 to 1,310 s each on 16 vCPUs (AMD EPYC, Intel Xeon).", "rev-vdW-DF2 single points on 3 structures in the DFT code, with a search for lower electronic states, 4 runs (141 atoms): 1,367 to 2,337 s each on 16 vCPUs (AMD EPYC, Intel Xeon).", "optB88-vdW single points on 3 structures in the DFT code, with a search for lower electronic states, 4 runs (141 atoms): 1,153 to 6,156 s each on 16 vCPUs (AMD EPYC, Intel Xeon).", "RPBE single points on 3 structures in the DFT code, with a search for lower electronic states, 4 runs (141 atoms): 1,369 to 3,574 s each on 16 vCPUs (AMD EPYC, Intel Xeon).", "a run of the DFT code that needed more memory (141 atoms): 764 s on 16 vCPUs (AMD EPYC).", "r²SCAN+rVV10 single point, with a search for lower electronic states (141 atoms): 1,037 s on 32 vCPUs (Intel Xeon).", "r²SCAN+rVV10 force constants by finite differences in the DFT code, 20 runs (37 to 141 atoms): 522 to 15,651 s each on 16 vCPUs (AMD EPYC, Intel Xeon)."]}